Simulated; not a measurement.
{"formula": "Ca5Zn3", "space_group": "I4/mcm", "property": "surface energy and work function", "of": {"face": "(1 1 0)", "termination": "half a plane of Ca2Zn2, with 2 Ca at 0.84 Å beneath it as cut"}, "method": {"name": "r²SCAN on a slab", "program": "dft", "known_error": "In our r²SCAN tests on four faces of Fe and Ni, work functions were 0.25 to 1.0 eV too low, and Fe's mean surface energy matched measurement; other magnets' are untested."}, "notes": ["The slab was started in the crystal's magnetic order, and no other was tried at the face.", "The surface stress is rough: in our test on one face of a metal, it went from 0.8 to 1.9 N/m with the mesh and the thickness.", "The cut leaves half of one plane on each side, and a face that ends in a whole plane can have very different values.", "The cut breaks 21.1 Ca–Ca (3.61 to 4.07 Å) and 18.7 Ca–Zn (3.14 to 3.29 Å) bonds per nm², for the two new faces together.", "The slab is bare and stoichiometric. A learned potential (PET-OMat) chose its cut and starting positions, from which r²SCAN relaxed it. A reconstruction may have been missed, and no other thickness was tried."], "caution": "The crystal's structure or ground state is in some doubt; see the notes after the results.", "structure": {"cell": {"a": 7.784, "c": 15.521}, "sites": [["Ca", "4c", 0, 0, 0], ["Ca", "16l", 0.1735, 0.6735, 0.1471], ["Zn", "4a", 0, 0, 0.25], ["Zn", "8h", 0.3868, 0.8868, 0]], "relaxed_in": "r²SCAN", "starting_structure": "a calculated one from the Materials Project", "slab": {"atoms": 32, "thickness_A": 11.0, "surface_cell": {"a": 9.51, "b": 9.51, "gamma": 109.3}}}, "values": {"surface_energy_J_per_m2": 0.74, "work_function_eV": 2.72, "tensile_surface_stress_averaged_over_directions_N_per_m": 0.4, "outer_atoms_move_out_from_slab_middle_A": {"Zn": -0.42, "Ca": 0.09}}, "ground_state": {"method": "r²SCAN", "program": "dft", "energy_above_hull_meV_per_atom": 0, "magnetic_order": "ferromagnetic"}, "notes_on_the_results": {"notes": ["Another cut of this face gives 0.7 J/m², as the mean of its two sides.", "Another cut of this face gives 0.72 J/m², as the mean of its two sides.", "The remaining notes are on the crystal's structure and ground state.", "DFT often gives a metal weak moments that the real one lacks, so this one's may not be real."]}, "run_times": {"this_property": ["The learned potential PET-OMat, first guess at the structure, which DFT may not use (16 atoms): 8 s on 4 vCPUs (Intel Xeon).", "The learned potential PET-OMat, screening and relaxations of candidate slabs, 3 runs (at most 96 atoms): from 53 s (1 face) to 3.2 min (13 faces) on 16 vCPUs (Intel Xeon), summing to 5.1 min.", "r²SCAN relaxation in a fixed cell, 9 runs (spin-polarised, cell with vacuum): from 2.6 min (32 atoms, 25 k-points, 5 steps) to 25 min (64 atoms, 12 k-points, 4 steps) on 16 vCPUs (AMD EPYC), summing to 78 min.", "r²SCAN single point, 11 runs (spin-polarised): from 2.7 min (16 atoms, 432 k-points) to 20 min (64 atoms, 24 k-points, cell with vacuum) on 16 vCPUs (AMD EPYC), summing to 1.7 h.", "Together these used 49 vCPU-hours.", "These runs were for 7 cuts of its faces together."]}}